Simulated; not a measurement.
{"formula": "Sr2MgBiSb", "space_group": "Cmc2_1", "property": "point defect", "of": {"defect": "Bi vacancy"}, "method": {"name": "r²SCAN+rVV10 supercell at one k-point, searched from several starting structures in PBEsol, corrected for its size, and set against HSE06's band edges", "program": "VASP 6.6.1, with our DFT code for the band edges and the permittivity, and pydefect 0.10.1 for the correction", "known_error": "Seven anion vacancies' levels were 0.6 eV from measured ones on average; formation energies were 0.5 eV off for Schottky and Frenkel pairs, nearly all in halides, and a like calculation of neutral oxygen vacancies was 0.8 eV off."}, "notes": ["Charges from +3 to −3 were calculated, in a supercell of 50 atoms whose images lie 12.2 Å apart. There, at one mean-value k-point, away from Γ, VASP relaxed 17 defect structures with PBEsol, and then, with r²SCAN+rVV10, the best at each charge that the defect held. A relaxation stops, often at its first step in the second functional, once it is predicted to gain under 4 meV more in the first or 8 meV in the second, and that gain is counted. One that runs out of steps may have up to 50 meV left. The size correction (after Kumagai and Oba) uses a static permittivity of 14.9 to 15.8 by axis.", "The remaining notes are on the crystal's structure and ground state.", "Without spin–orbit coupling, the gap in r²SCAN+rVV10 of a compound of Pb, Bi or Po can be far wider than the real one, as it is in PbTe and Bi₂Te₃.", "With spin–orbit coupling a gap in r²SCAN+rVV10 is usually too narrow, so it needn't be nearer the real one than the gap without."], "caution": "Some of these results are doubtful; see the notes after them.", "structure": {"cell": {"a": 4.822, "b": 18.128, "c": 7.845}, "sites": [["Sr", "4a", 0, 0.0262, 0], ["Sr", "4a", 0, 0.1993, 0.3149], ["Mg", "4a", 0, 0.4051, 0.1557], ["Bi", "4a", 0, 0.173, 0.7501], ["Sb", "4a", 0, 0.4371, 0.7875]], "relaxed_in": "r²SCAN+rVV10", "starting_structure": "a calculated one from the Open Quantum Materials Database"}, "values": {"host_band_gap_eV": 1.18, "stable_charges": [2, 1, 0], "transition_levels": [{"charges": "+2/+1", "above_valence_band_eV": 0.09, "below_conduction_band_eV": 1.08}, {"charges": "+1/0", "above_valence_band_eV": 0.98, "below_conduction_band_eV": 0.2}], "formation_energy_with_fermi_level_at_valence_band_top_eV": {"+3": 1.28, "+2": 0.55, "+1": 0.64, "0": 1.62, "-1": 3.03, "-2": 4.54}, "formation_energy_with_fermi_level_in_mid_gap_eV": 1.23, "growth_for_these_energies": {"favours_the_defect": "most", "chemical_potentials_from_elements_at_0_K_eV": {"Bi": -1.67}, "in_equilibrium_with": ["elemental Mg", "solid Sr₂MgSb₂ from OQMD", "solid Sr₅Bi₃ from the Materials Project"]}, "opposite_growth": {"chemical_potentials_from_elements_at_0_K_eV": {"Bi": -0.37}, "in_equilibrium_with": ["solid Sr₁₁Bi₁₀ from the Materials Project", "solid SrMg₂Sb₂ from the Materials Project"], "adds_to_formation_energy_eV": 1.3}, "unpaired_electrons": {"+2": 1, "+1": 0, "0": 1}, "capture_of_a_carrier": {"charge_before": 0, "captures": "hole", "zero_phonon_line_eV": 0.98, "relaxation_energy_eV": 0.23, "mean_phonon_energy_meV": 19, "huang_rhys_factor": 11.7, "classical_barrier_to_nonradiative_capture_eV": 0.62, "emission_peak_if_radiative_eV": 0.75, "emission_width_at_300_K_eV": 0.26}}, "ground_state": {"method": "r²SCAN+rVV10", "program": "our DFT code", "energy_above_hull_meV_per_atom": 0, "magnetic_order": "none"}, "notes_on_the_results": {"notes": ["Aligned by the mean electrostatic potential, HSE06's valence-band top lies 0.15 eV below r²SCAN+rVV10's, and its conduction-band bottom 0.04 eV above r²SCAN+rVV10's, whose gap is 0.98 eV with the supercell's settings. These values leave out spin–orbit coupling, which narrows the ground state's gap by 0.34 eV. Unless it is said below, a deep level stays put while those edges move, so its depth changes by that edge's shift.", "No negative state was found to be stable in the gap (though the crossing (0/−1) lies only 0.23 eV inside the conduction band).", "At a charge of +2, with one unpaired electron, its 2 nearest Mg (at first 2.89 Å away) move about 0.1 Å outwards, and its 4 nearest Sr (at first 3.31 to 3.45 Å away) move by up to 0.6 Å outwards. At a charge of +1, its 2 nearest Mg (at first 2.89 Å away) move about 0.15 Å inwards, and its 4 nearest Sr (at first 3.31 to 3.45 Å away) move by up to 0.4 Å outwards and 0.1 Å inwards. At a charge of 0, with one unpaired electron and 42% of the atoms' spin on two Mg and one Sr, its 2 nearest Mg (at first 2.89 Å away) move about 0.25 Å inwards, and its 4 nearest Sr (at first 3.31 to 3.45 Å away) move by up to 0.2 Å outwards and 0.3 Å inwards.", "At a charge of 0 the defect can capture a hole from the valence-band top, which frees 0.98 eV. The atoms then move, by 3.8 amu^½ Å in mass-weighted distance, and give 0.23 eV to phonons, so the emission peaks at 0.75 eV. Of that relaxation, 0.08 eV is the correction for the cell's size, mostly for the ions' polarisation beyond it. The motion and its forces are only those within the cell. By the forces that set off that motion, the phonons' mean energy is 19 meV, and so the Huang–Rhys factor is 12. That makes the band 0.16 eV wide at half its height in the cold, and 0.26 eV at 300 K. The two states' parabolas cross 0.62 eV up, which is the classical barrier to capture without light. Any error in HSE06's gap passes into these energies. Stiff modes rule the phonons' mean energy, so the Huang–Rhys factor is a lower bound. In our tests in GaN, this method's emission peaks were 0.15 to 0.9 eV too low.", "That near the valence-band top, and at so high a charge, (+2/+1) may not lie in the gap at all, given the error of the correction for the cell's size.", "With the Fermi level at the valence-band top, the formation energy is 6.66 eV at a charge of −3. By these runs that charge is never stable, and in a larger cell the defect may not keep it.", "At a charge of +3 and −2, where it isn't stable, the last carriers may be the band's own, which only so small a cell holds near the defect. The level (+2/+1) lies inside r²SCAN's own valence band, and would leave the gap if it moved with that edge to HSE06's."]}, "run_times": {"this_property": ["Our DFT code, r²SCAN single point, 2 runs (10 atoms): 14 s (36 k-points) and 28 s (144 k-points) on 4 vCPUs (AMD EPYC).", "Our DFT code, r²SCAN single point with band energies, 2 runs (10 atoms, 36 k-points): 17 s (bands at 17 k-points) and 34 s (bands at 62 k-points) on 4 vCPUs (AMD EPYC).", "Our DFT code, HSE06 single point with band energies (10 atoms, 48 k-points, bands at 1 k-point): 2.0 min on 16 vCPUs (AMD EPYC).", "Our DFT code, r²SCAN single point with band energies (10 atoms, 48 k-points, bands at 4 k-points): 8 s on 4 vCPUs (AMD EPYC).", "Our DFT code, r²SCAN DFPT Γ-point phonons, permittivity and Born charges with their ground state (10 atoms, 80 k-points, 270-point k-mesh for the density and further k-points of its own for the field's response): 1.7 min on 16 vCPUs (AMD EPYC).", "pydefect, finite-size charge corrections, 23 runs: 2 to 3 s each on 4 vCPUs, summing to 56 s.", "Its runs, timed or not, include those on the perfect crystal, and any on an element, but not those behind its hull of competing phases."]}}